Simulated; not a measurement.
{"formula": "AlVO4", "space_group": "I-4", "property": "point defect", "of": {"defect": "Si on Al's site"}, "method": {"name": "r²SCAN supercell at one k-point, searched from several starting structures in PBEsol, corrected for its size, and set against HSE06's band edges", "program": "VASP 6.6.1, with our DFT code for the band edges and the permittivity, and pydefect 0.10.1 for the correction"}, "notes": ["Charges from +1 to −3 were calculated, in a supercell of 48 atoms whose images lie 11.1 Å apart. There, at one mean-value k-point, away from Γ, VASP relaxed 19 defect structures with PBEsol, and then, with r²SCAN, the best at each charge that the defect held. A relaxation stops, often at its first step in the second functional, once it is predicted to gain under 4 meV more in the first or 8 meV in the second, and that gain is counted. One that runs out of steps may have up to 50 meV left. The size correction (after Kumagai and Oba) uses a static permittivity of 4.4 to 4.5 by axis.", "Each charge's spin was chosen at a k-point that splits degenerate levels, and in PBEsol unless another came close there, so a higher one may be the true one. Only the nearest neighbours are listed, so longer bonds may be left out. In such a compound of V, HSE06's gap may be too wide as well as too narrow, and the levels' depths err with it. The edges' error also passes into the formation energies of charged states, and of those with a shallow or localised carrier.", "The remaining notes are on the crystal's structure and ground state.", "In our tests on thirteen oxides of pentavalent V, the gap in r²SCAN was from 13% narrower than the measured one to 30% wider, and more often wider."], "caution": "Some of these results are doubtful; see the notes after them.", "values": {"host_band_gap_eV": 5.02, "stable_charges": [1, 0], "further_charges_may_be_stable": true, "transition_levels": [{"charges": "+1/0", "above_valence_band_eV": 3.71, "below_conduction_band_eV": 1.3}], "formation_energy_with_fermi_level_at_valence_band_top_eV": {"+1": -2.24, "0": 1.47}, "formation_energy_with_fermi_level_in_mid_gap_eV": 0.27, "growth_for_these_energies": {"favours_the_defect": "most", "chemical_potentials_from_elements_at_0_K_eV": {"Si": -6.3, "Al": -6.17}, "in_equilibrium_with": ["the phases into which the crystal would decompose, in its place", "solid Al₂O₃ from the Materials Project", "solid V₂O₅ from our own calculations", "solid V₆O₁₃ from the Materials Project", "solid Al₂SiO₅ from the Materials Project"]}, "unpaired_electrons": {"+1": 0, "0": 1}, "capture_of_a_carrier": {"charge_before": 0, "captures": "hole", "zero_phonon_line_eV": 3.72, "relaxation_energy_eV": 0.46, "mean_phonon_energy_meV": 118, "huang_rhys_factor": null, "classical_barrier_to_nonradiative_capture_eV": 5.8, "emission_peak_if_radiative_eV": 3.26, "emission_width_at_300_K_eV": 0.55}}, "structure": {"cell": {"a": 5.547, "c": 7.937}, "sites": [["Al", "2a", 0, 0, 0], ["V", "2c", 0, 0.5, 0.25], ["O", "8g", 0.0438, 0.2536, 0.1267]], "relaxed_in": "r²SCAN", "starting_structure": "a calculated one from the Open Quantum Materials Database"}, "ground_state": {"method": "r²SCAN", "program": "our DFT code", "energy_above_hull_meV_per_atom": 40, "magnetic_order": "none"}, "notes_on_the_results": {"notes": ["Aligned by the mean electrostatic potential, HSE06's valence-band top lies 0.74 eV below r²SCAN's, and its conduction-band bottom 0.50 eV above r²SCAN's, whose gap is 3.78 eV with the supercell's settings. Unless it is said below, a deep level stays put while those edges move, so its depth changes by that edge's shift.", "At a charge of +1, it has 4 O at 1.62 Å, where Al had 4 O at 1.75 Å. At a charge of 0, with one unpaired electron and 86% of the atoms' spin on four V, it has 4 O at 1.62 Å, where Al had 4 O at 1.75 Å. At a charge of −1, with two unpaired electrons and 80% of the atoms' spin on four V, it has 4 O at 1.61 Å, where Al had 4 O at 1.75 Å.", "These energies put the crystal 6 meV per atom above its competing phases of other formulas, which is within the functional's error, so it is taken as level with them, which narrows the chemical potentials' range or fixes them.", "At a charge of 0 the defect can capture a hole from the valence-band top, which frees 3.72 eV. The atoms then move, by 3.0 amu^½ Å in mass-weighted distance, and give 0.46 eV to phonons, so the emission peaks at 3.26 eV. Of that relaxation, 0.33 eV is the correction for the cell's size, mostly for the ions' polarisation beyond it. The motion and its forces are only those within the cell. By the forces that set off that motion, the phonons' mean energy is 118 meV, and so the Huang–Rhys factor is 3.9. That makes the band 0.55 eV wide at half its height in the cold, and 0.55 eV at 300 K. The two states' parabolas cross 5.8 eV up, which is the classical barrier to capture without light. Any error in HSE06's gap passes into these energies. Stiff modes rule the phonons' mean energy, and far softer ones the atoms' motion, so that Huang–Rhys factor can't be trusted. The hole is taken from its band's edge, though by this method it first traps itself in this crystal, by 0.49 eV, which would lower the zero-phonon line by as much. In our tests in GaN, this method's emission peaks were 0.15 to 0.9 eV too low.", "At a charge of −1, but for the move of the conduction-band bottom to HSE06's, electrons are bound hardly more deeply than in the perfect crystal, if at all, and may lie on the host. So that charge isn't counted. Whether a charge more negative than 0 is stable isn't known, since that turns on an energy that this method can't give.", "These numbers aren't settled, and are only for information. With the Fermi level at the valence-band top, the formation energy came out at 6.03 eV at a charge of −1, 11.18 eV at −2 and 16.92 eV at −3. Counted from the valence-band top, the runs put the level (0/−1) at 4.56 eV.", "O₂ is taken as no richer than at 1000 K and 1 bar, and all else is at 0 K. With the Fermi level less than 2.24 eV above the valence-band top its energy is below zero, so it would form until it had pushed the Fermi level back.", "The remaining notes are on the crystal's structure and ground state.", "The crystal's relaxation moved far from the starting structure.", "The crystal lies 40 meV per atom above another structure of this formula, one from the Materials Project in space group P-1."], "on_the_method": {"known_error": "Twenty donors' levels were 0.15 eV from measured ones on average, but the seven deeper than 0.1 eV were 0.4 off and the worst 1.4; formation energies were 0.5 eV off for Schottky and Frenkel pairs, nearly all in halides, and a like calculation of neutral oxygen vacancies was 0.8 eV off."}}, "run_times": {"this_property": ["Our DFT code, r²SCAN single point (6 atoms, 4×4×4 k-mesh): 5 s on 4 vCPUs (AMD EPYC).", "Our DFT code, HSE06 single point with band energies (6 atoms, 4×4×4 k-mesh, bands at 1 k-point): 13 s on 16 vCPUs (AMD EPYC).", "Our DFT code, r²SCAN single point with band energies (6 atoms, 6×6×6 k-mesh, bands at 4 k-points): 6 s on 4 vCPUs (AMD EPYC).", "Our DFT code, r²SCAN DFPT Γ-point phonons, permittivity and Born charges with their ground state (6 atoms, 4×4×4 k-mesh, further k-points of its own for the field's response): 20 s on 4 vCPUs (AMD EPYC).", "pydefect, finite-size charge corrections, 23 runs: 2 to 4 s each on 4 vCPUs (AMD EPYC), summing to 54 s.", "Its runs, timed or not, include those on the perfect crystal, and any on an element, but not those behind its hull of competing phases."]}}